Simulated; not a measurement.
{"formula": "AgCd2GaS4", "space_group": "I-42m", "property": "point defect", "of": {"defect": "Yb on Cd's site"}, "method": {"name": "HSE06 supercell at one k-point, with the atoms held where r²SCAN left them after a search in PBEsol, and corrected for its size", "program": "VASP 6.6.1, with our DFT code for the band gap and the permittivities, and pydefect 0.10.1 for the correction", "known_error": "Levels of a 4f shell weren't checked against measurement, but in r²SCAN Eu's lay 1.1 and 2.9 eV nearer the valence band, in two crystals, than an empirical model of spectra puts them."}, "notes": ["Charges from +2 to −2 were calculated, in a supercell of 48 atoms whose images lie 10.7 Å apart. There, at one mean-value k-point, away from Γ, VASP relaxed 13 defect structures with PBEsol, and then, with r²SCAN, the best at each charge that the defect held. A relaxation stops, often at its first step in the second functional, once it is predicted to gain under 4 meV more in the first or 8 meV in the second, and that gain is counted. One that runs out of steps may have up to 50 meV left. The size correction (after Kumagai and Oba) uses a static permittivity of 9.0 to 9.2 by axis.", "Where Yb has a partly filled d or f shell, its levels are less sure, since its structures and spins come from semilocal functionals, and a hybrid too can misplace such a shell. Spin–orbit coupling is left out, though it is strong in the f shell of Yb.", "An electron that might trap itself beside it wasn't sought. Only the nearest neighbours are listed, so longer bonds may be left out.", "The remaining notes are on the crystal's structure and ground state.", "r²SCAN puts Cu's and Ag's filled d levels too high, so such a compound's gap is typically 0.6 to 1.1 eV too narrow, and can close."], "caution": "Some of these results are doubtful; see the notes after them.", "values": {"host_band_gap_eV": 2.1, "stable_charges": [1, 0], "transition_levels": [{"charges": "+1/0", "above_valence_band_eV": 1.08, "below_conduction_band_eV": 1.02}]}, "structure": {"cell": {"a": 5.829, "c": 11.036}, "sites": [["Ag", "2a", 0, 0, 0], ["Cd", "4d", 0, 0.5, 0.25], ["Ga", "2b", 0, 0, 0.5], ["S", "8i", 0.2292, 0.2292, 0.3834]], "relaxed_in": "r²SCAN", "starting_structure": "a calculated one from the Alexandria database"}, "ground_state": {"method": "r²SCAN", "program": "our DFT code", "energy_above_hull_meV_per_atom": 1, "magnetic_order": "none"}, "notes_on_the_results": {"notes": ["VASP then ran HSE06 on two of the defect's structures and on the perfect cell, with the atoms held. Those are the states that were stable in r²SCAN or might become so, with any other spin that lay lowest in PBEsol but that neither of the two could hold, and the hybrid hasn't tested any other charge. The valence-band top is the perfect cell's highest level, moved by r²SCAN's step from its k-point to the true top, and the gap of 2.1 eV is HSE06's by our DFT code.", "As the Fermi level rises through the gap, the defect's charge goes from +1 to 0. (+1/0) lies 1.08 eV above the valence-band top and 1.02 eV below the conduction-band bottom. No negative state was found to be stable in the gap.", "Counting from the valence-band top, the study from r²SCAN's energies, in the same gap, has (+1/0) at 1.04 eV.", "At a charge of 0, it has 4 S at 2.63 Å, where Cd had 4 S at 2.54 Å. At a charge of +1, with one unpaired electron and 99% of the atoms' spin on one Yb, it has 4 S at 2.59 Å, where Cd had 4 S at 2.54 Å.", "Another form of this crystal is 2 meV per atom lower, so this one may be unstable to a distortion that this supercell can't hold."]}, "run_times": {"this_property": ["Our DFT code, r²SCAN single point (8 atoms, 75 k-points): 6 s on 4 vCPUs (AMD EPYC).", "Our DFT code, HSE06 single point with band energies (8 atoms, 75 k-points, bands at 2 k-points): 48 s on 16 vCPUs (AMD EPYC).", "Our DFT code, r²SCAN single point with band energies (8 atoms, 5×5×5 k-mesh, bands at 4 k-points): 8 s on 4 vCPUs (AMD EPYC).", "Our DFT code, r²SCAN DFPT Γ-point phonons, permittivity and Born charges with their ground state (8 atoms, 147 k-points, further k-points of its own for the field's response): 43 s on 16 vCPUs (AMD EPYC).", "pydefect, finite-size charge corrections, 15 runs: 2 to 3 s each on 4 vCPUs, summing to 32 s.", "Its runs, timed or not, include those on the perfect crystal, and the semilocal search for the defect's structures."]}}